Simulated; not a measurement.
{"formula": "AcP3O9", "space_group": "C222_1", "property": "orbital make-up of the electronic states", "method": {"name": "r²SCAN, with Löwdin's projections of the states", "program": "our DFT code", "known_error": "In our tests on 61 crystals, our DFT code and VASP agreed within 0.05 eV on a centre and 1 point on a share nine times in ten, but another choice of orbitals often changes a share by 10 to 60% of itself, and typically moves a centre by 0.1 eV, or by 0.3 for an early metal's d and 0.7 for a metal's p."}, "notes": ["Our DFT code projects the states on free atoms' orbitals, made orthogonal by Löwdin's method, and our own script averages over energy, so counts and shares are approximate.", "A shell's centre is the mean energy of the middle 80% of its filled states, over all its element's atoms, and its marks are the means around their 10% and 90% points. Its count includes its share of the bonds, so a formally empty shell has one too.", "Energies are from the valence-band top, and states are counted down to −12 eV. A shell may have gaps between its marks, so its centre is a mean and needn't be a level. Weight in a distant band can pull a mark far out, and the centre too.", "The shares of the highest filled and the lowest empty state are means over any states that are degenerate with them. Those within 0.3 eV can differ, since a flatter band nearby can outweigh that state.", "The d shell of Ac is wide enough to take in part of the neighbours' states, so its weight in the filled states can be too high.", "The f shell of Ac is empty in the free atom, so its count is mixed in from other states, and its weight in the filled states depends much on the projection.", "The values leave out spin–orbit coupling.", "The remaining notes are on the crystal's structure and ground state.", "The gap in r²SCAN is typically 20 to 30% too narrow, by our tests."], "caution": "Some of these results are doubtful; see the notes after them.", "structure": {"cell": {"a": 8.85, "b": 11.516, "c": 7.575}, "sites": [["Ac", "4a", 0.1292, 0, 0], ["P", "4a", 0.7459, 0, 0], ["P", "8c", 0.0041, 0.3278, 0.4475], ["O", "4b", 0, 0.378, 0.25], ["O", "8c", 0.0278, 0.2017, 0.0485], ["O", "8c", 0.1391, 0.3928, 0.9656], ["O", "8c", 0.1432, 0.3721, 0.5331], ["O", "8c", 0.1595, 0.0174, 0.6627]], "relaxed_in": "r²SCAN", "starting_structure": "a calculated one from the Alexandria database"}, "values": {"filled_shells": {"Ac 6d": {"electrons_per_atom": 1.0, "centre_eV": -3.52, "lower_mark_eV": -5.9, "upper_mark_eV": -1.2}, "Ac 5f": {"electrons_per_atom": 0.4, "centre_eV": -2.62, "lower_mark_eV": -5.3, "upper_mark_eV": -0.7}, "P 3p": {"electrons_per_atom": 1.1, "centre_eV": -5.76, "lower_mark_eV": -10.2, "upper_mark_eV": -2.0}, "O 2p": {"electrons_per_atom": 4.9, "centre_eV": -2.84, "lower_mark_eV": -7.2, "upper_mark_eV": -0.6}}, "shares_within_0.3_eV_of_the_valence_band_top_percent": {"O 2p": 97, "P 3p": 1, "the rest": 2}, "shares_within_0.3_eV_of_the_conduction_band_bottom_percent": {"O 2p": 3, "Ac 6d": 3, "P 3p": 1, "the rest": 92}, "shares_of_the_highest_filled_state_percent": {"O 2p": 97, "P 3p": 1, "the rest": 2}, "shares_of_the_lowest_empty_state_percent": {"Ac 6d": 2, "O 2p": 2, "the rest": 95}}, "ground_state": {"method": "r²SCAN", "program": "our DFT code", "energy_above_hull_meV_per_atom": 0, "magnetic_order": "none"}, "notes_on_the_results": {"notes": ["What a shell has below the lowest energy that is counted, as in the 2s bands of N, O and F, is left out, so its count can be short. That limit may run through a band here, so the marks and centres of P 3p may depend on it.", "The rest of the states lies in shells that aren't named, such as most elements' outer s, or in no orbital, as between the atoms. At the conduction-band bottom it is so large that the named shells are a poor description. Most metals' empty p shells aren't projected on, so their neighbours' counts and shares take in part of that weight.", "The remaining notes are on the crystal's structure and ground state.", "Learned potentials relaxed some other structures of this formula and put them higher, and DFT didn't calculate them, so one may still be lower."]}, "run_times": {"this_property": ["Our DFT code, r²SCAN single point with density of states (26 atoms, 4×4×4 k-mesh, 8×8×8 k-mesh for the density of states): 48 s on 16 vCPUs (AMD EPYC)."]}}